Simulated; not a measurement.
{"formula": "SrZnCoF6", "space_group": "P-31c", "property": "shifts of the vibrations at Γ with pressure", "method": {"name": "harmonic modes at Γ, from force constants by displacements in r²SCAN+U, in cells with 2% less and more volume, with the shape and atoms relaxed, in the same magnetic order", "program": "The DFT code, with our own scripts for the modes and their slopes", "known_error": "We haven't tested a magnet's slopes against measurement, but in 14 insulators without moments, half of 62 measured slopes, all under 10 cm⁻¹ per GPa, were met within 0.4."}, "notes": ["A Grüneisen parameter is −d ln ν/d ln V, and a slope is that times the frequency over the bulk modulus, both at zero pressure and 0 K.", "In our tests, two codes' Grüneisen parameters differed by up to 0.15 for lines above 170 cm⁻¹, and mostly by up to 0.4 for those from 90 to 150, and none under 90 was compared. For a line near 90 cm⁻¹ that pressure softens fast, they were −5.9 and −4.4.", "Polar modes are taken at their transverse frequencies.", "The remaining notes are on the crystal's structure and ground state.", "In our tests on five chlorides and bromides, the gap in r²SCAN with a U was up to 1.5 eV too narrow. We have tested no fluoride, whose gap may be several eV too narrow.", "r²SCAN+U can choose the wrong magnetic order, or give one to a crystal that really has none."], "caution": "Some of these results are doubtful; see the notes after them.", "values": {"highest_mode_slope_cm-1_per_GPa": 8.0, "highest_mode_gruneisen_parameter": 1.29, "least_gruneisen_parameter_of_modes_from_50_cm-1": -4.7, "modes": [{"frequency_cm-1": 79, "symmetry": "Eg", "allowed_in": "Raman", "gruneisen_parameter": 1.8, "slope_cm-1_per_GPa": 1.9, "kinetic_energy_and_motion": "F 48%, Zn 28%, Co 24%"}, {"frequency_cm-1": 92, "symmetry": "A2u", "allowed_in": "infrared", "gruneisen_parameter": -4.7, "slope_cm-1_per_GPa": -5.8, "kinetic_energy_and_motion": "F 67%, Sr 33%"}, {"frequency_cm-1": 94, "symmetry": "A2g", "allowed_in": "neither Raman nor infrared", "gruneisen_parameter": 0.1, "slope_cm-1_per_GPa": 0.1, "kinetic_energy_and_motion": "F 54%, Zn 28%, Co 18%"}, {"frequency_cm-1": 98, "symmetry": "Eu", "allowed_in": "infrared", "gruneisen_parameter": -2.5, "slope_cm-1_per_GPa": -3.3, "kinetic_energy_and_motion": "F 77%, Sr 23%"}, {"frequency_cm-1": 114, "symmetry": "Eu", "allowed_in": "infrared", "gruneisen_parameter": 0.8, "slope_cm-1_per_GPa": 1.1, "kinetic_energy_and_motion": "Sr 69%, F 24%"}, {"frequency_cm-1": 119, "symmetry": "A2g", "allowed_in": "neither Raman nor infrared", "gruneisen_parameter": -0.8, "slope_cm-1_per_GPa": -1.3, "kinetic_energy_and_motion": "Co 47%, Zn 40%"}, {"frequency_cm-1": 124, "symmetry": "Eg", "allowed_in": "Raman", "gruneisen_parameter": -1.0, "slope_cm-1_per_GPa": -1.7, "kinetic_energy_and_motion": "F 95%"}, {"frequency_cm-1": 127, "symmetry": "A2u", "allowed_in": "infrared", "gruneisen_parameter": -0.4, "slope_cm-1_per_GPa": -0.8, "kinetic_energy_and_motion": "Zn 46%, Co 42%"}, {"frequency_cm-1": 136, "symmetry": "Eu", "allowed_in": "infrared", "gruneisen_parameter": 1.1, "slope_cm-1_per_GPa": 2.1, "kinetic_energy_and_motion": "Sr 59%, F 36%"}, {"frequency_cm-1": 167, "symmetry": "A1u", "allowed_in": "neither Raman nor infrared", "gruneisen_parameter": 0.6, "slope_cm-1_per_GPa": 1.4, "kinetic_energy_and_motion": "Sr 93%"}, {"frequency_cm-1": 180, "symmetry": "Eu", "allowed_in": "infrared", "gruneisen_parameter": -0.28, "slope_cm-1_per_GPa": -0.7, "kinetic_energy_and_motion": "F 61%, Zn 21%"}, {"frequency_cm-1": 188, "symmetry": "Eg", "allowed_in": "Raman", "gruneisen_parameter": -0.13, "slope_cm-1_per_GPa": -0.3, "kinetic_energy_and_motion": "F 77%, Zn 19%"}, {"frequency_cm-1": 192, "symmetry": "A1u", "allowed_in": "neither Raman nor infrared", "gruneisen_parameter": -0.44, "slope_cm-1_per_GPa": -1.1, "kinetic_energy_and_motion": "F 100%"}, {"frequency_cm-1": 209, "symmetry": "A2g", "allowed_in": "neither Raman nor infrared", "gruneisen_parameter": 0.94, "slope_cm-1_per_GPa": 2.7, "kinetic_energy_and_motion": "F 74%"}, {"frequency_cm-1": 212, "symmetry": "A1g", "allowed_in": "Raman", "gruneisen_parameter": -0.03, "slope_cm-1_per_GPa": -0.1, "kinetic_energy_and_motion": "F 100%"}, {"frequency_cm-1": 229, "symmetry": "A2u", "allowed_in": "infrared", "gruneisen_parameter": 1.66, "slope_cm-1_per_GPa": 5.1, "kinetic_energy_and_motion": "Sr 39%, F 30%, Zn 15%"}, {"frequency_cm-1": 237, "symmetry": "Eu", "allowed_in": "infrared", "gruneisen_parameter": 0.64, "slope_cm-1_per_GPa": 2.0, "kinetic_energy_and_motion": "Zn 33%, Co 32%, F 32%"}, {"frequency_cm-1": 238, "symmetry": "Eg", "allowed_in": "Raman", "gruneisen_parameter": 0.62, "slope_cm-1_per_GPa": 2.0, "kinetic_energy_and_motion": "Co 40%, Zn 36%, F 24%"}, {"frequency_cm-1": 254, "symmetry": "Eu", "allowed_in": "infrared", "gruneisen_parameter": 1.79, "slope_cm-1_per_GPa": 6.2, "kinetic_energy_and_motion": "F 84%; stretches Zn–F"}, {"frequency_cm-1": 257, "symmetry": "Eg", "allowed_in": "Raman", "gruneisen_parameter": 1.63, "slope_cm-1_per_GPa": 5.7, "kinetic_energy_and_motion": "F 99%; stretches Zn–F"}, {"frequency_cm-1": 309, "symmetry": "Eu", "allowed_in": "infrared", "gruneisen_parameter": 1.89, "slope_cm-1_per_GPa": 7.9, "kinetic_energy_and_motion": "F 96%"}, {"frequency_cm-1": 310, "symmetry": "Eg", "allowed_in": "Raman", "gruneisen_parameter": 1.74, "slope_cm-1_per_GPa": 7.3, "kinetic_energy_and_motion": "F 98%"}, {"frequency_cm-1": 339, "symmetry": "Eu", "allowed_in": "infrared", "gruneisen_parameter": 1.66, "slope_cm-1_per_GPa": 7.6, "kinetic_energy_and_motion": "F 69%, Co 22%; stretches Co–F and Zn–F"}, {"frequency_cm-1": 340, "symmetry": "A2u", "allowed_in": "infrared", "gruneisen_parameter": 1.66, "slope_cm-1_per_GPa": 7.6, "kinetic_energy_and_motion": "F 82%, Zn 16%; stretches Zn–F"}, {"frequency_cm-1": 343, "symmetry": "A2g", "allowed_in": "neither Raman nor infrared", "gruneisen_parameter": 1.57, "slope_cm-1_per_GPa": 7.3, "kinetic_energy_and_motion": "F 88%; stretches Zn–F and Co–F"}, {"frequency_cm-1": 346, "symmetry": "Eg", "allowed_in": "Raman", "gruneisen_parameter": 1.66, "slope_cm-1_per_GPa": 7.8, "kinetic_energy_and_motion": "F 73%, Co 19%; stretches Co–F and Zn–F"}, {"frequency_cm-1": 355, "symmetry": "A2u", "allowed_in": "infrared", "gruneisen_parameter": 1.57, "slope_cm-1_per_GPa": 7.5, "kinetic_energy_and_motion": "F 74%, Co 23%; stretches Co–F"}, {"frequency_cm-1": 403, "symmetry": "Eu", "allowed_in": "infrared", "gruneisen_parameter": 1.65, "slope_cm-1_per_GPa": 9.0, "kinetic_energy_and_motion": "F 86%; stretches Co–F and Zn–F"}, {"frequency_cm-1": 407, "symmetry": "A1g", "allowed_in": "Raman", "gruneisen_parameter": 0.91, "slope_cm-1_per_GPa": 5.0, "kinetic_energy_and_motion": "F 100%"}, {"frequency_cm-1": 408, "symmetry": "Eg", "allowed_in": "Raman", "gruneisen_parameter": 1.61, "slope_cm-1_per_GPa": 8.9, "kinetic_energy_and_motion": "F 87%; stretches Co–F and Zn–F"}, {"frequency_cm-1": 411, "symmetry": "A1u", "allowed_in": "neither Raman nor infrared", "gruneisen_parameter": 0.92, "slope_cm-1_per_GPa": 5.1, "kinetic_energy_and_motion": "F 100%"}, {"frequency_cm-1": 452, "symmetry": "A1g", "allowed_in": "Raman", "gruneisen_parameter": 1.26, "slope_cm-1_per_GPa": 7.7, "kinetic_energy_and_motion": "F 100%"}, {"frequency_cm-1": 459, "symmetry": "A2g", "allowed_in": "neither Raman nor infrared", "gruneisen_parameter": 1.12, "slope_cm-1_per_GPa": 7.0, "kinetic_energy_and_motion": "F 72%, Co 16%; stretches Co–F and Zn–F"}, {"frequency_cm-1": 459, "symmetry": "A1u", "allowed_in": "neither Raman nor infrared", "gruneisen_parameter": 1.29, "slope_cm-1_per_GPa": 8.0, "kinetic_energy_and_motion": "F 93%"}], "bulk_modulus_GPa": 74, "percent_change_of_axes_for_1_percent_of_volume": {"a": 0.22, "c": 0.55}}, "structure": {"cell": {"a": 5.343, "c": 10.37}, "sites": [["Sr", "2b", 0, 0, 0], ["Zn", "2c", "1/3", "2/3", 0.25], ["Co", "2d", "2/3", "1/3", 0.25], ["F", "12i", -0.0018, 0.3602, 0.6434]], "relaxed_in": "r²SCAN+U (U = 2.3 eV on Co)", "starting_structure": "a calculated one from the Alexandria database"}, "ground_state": {"method": "r²SCAN+U", "program": "dft", "energy_above_hull_meV_per_atom": 21, "magnetic_order": "ferromagnetic", "kind_of_order_is_decided_in_this_method": false}, "notes_on_the_results": {"notes": ["Those differ slightly, which adds to the error of any difference between the runs, and can by itself fail a check.", "A separate calculation of its harmonic spectrum, by frozen waves, found no imaginary mode at its own wavevectors.", "The remaining notes are on the crystal's structure and ground state.", "The magnetic order is undecided, since the lowest states are too close to rank with confidence."]}, "run_times": {"this_property": ["r²SCAN+U relaxation in a fixed cell, 5 runs (18 atoms, 196 k-points, spin-polarised): from 13 s (1 step) to 38 s (4 steps) on 16 vCPUs (AMD EPYC), summing to 1.9 min.", "r²SCAN+U finite-difference Γ-point phonons with their ground state, 2 runs (18 atoms, 48 k-points, spin-polarised): 2.9 to 7.1 min each on 16 vCPUs (Intel Xeon).", "r²SCAN+U finite-difference Γ-point phonons with their ground state (18 atoms, 48 k-points, spin-polarised): 11 min on 16 vCPUs (Intel Xeon).", "Together these used 6.1 vCPU-hours."]}}